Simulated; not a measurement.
{"title": "SiH₂(g) + H* → SiH₃*, at a surface Ga atom on H-covered GaN(0001)", "sort": "insertion in a surface bond", "process": "epitaxy on GaN from the vapour, or its doping, pretreatment or contamination", "equation": "SiH₂(g) + H* → SiH₃*", "surface": "H-covered GaN(0001): the face that ends in Ga. Three top atoms in four bear H. The site is a surface Ga atom. In the equation, * marks a group on the surface.", "molecules": ["silylene"], "series": [{"series": "insertion in a surface bond, as the reaction changes (crystal: GaN; face: (0001); cover of the other sites: H; at a surface Ga atom, with one top atom in four uncovered)", "what_changes": "the reaction", "here": "SiH₂(g) + H* → SiH₃*"}, {"series": "insertion in a surface bond, as the crystal changes (reaction: SiH₂(g) + H* → SiH₃*; face: (0001); cover of the other sites: H)", "what_changes": "the crystal", "here": "GaN, at a surface Ga atom, with one top atom in four uncovered"}, {"series": "insertion in a surface bond, as the face changes (reaction: SiH₂(g) + H* → SiH₃*; crystal: GaN; cover of the other sites: H)", "what_changes": "the face", "here": "(0001), at a surface Ga atom, with one top atom in four uncovered"}], "method": {"slab": "The slab has 8 atomic layers, and was built at the bulk's r²SCAN+rVV10 lattice constants. Its lowest two layers are held, as is the underside's ending of H on three dangling bonds in four and BF₃ on the fourth. The top's reconstruction and cover were chosen, and weren't tested against others. For this record DFT relaxed all but the 45 held atoms of the slab's 126 (Ga₄₈B₃N₄₈H₁₈F₉), in a periodic cell of 11.01 by 11.01 Å at 120° (1.05 nm²) that is 27.5 Å high.", "dft": "Plane-wave PAW DFT in our DFT code, with a cutoff of 570 eV (around which the plane waves fade out), a 2×2 mesh of k-points shifted from Γ by 0.5 and 0.5 of a step, Gaussian smearing of 0.02 eV and a dipole correction. Each gas is one molecule in a box, at the same cutoff. Structures were converged on r²SCAN+rVV10's own forces, to 0.03 eV/Å unless a doubt says otherwise, by our optimiser, in which a learned potential only chooses the next point. Each energy is then a single point with a search for lower electronic states, magnetic ones included. The values in HSE06-D3(BJ), rev-vdW-DF2, RPBE and ωB97M-V are such single points on r²SCAN+rVV10's structures, and not those methods' own minima or saddles. RPBE has no dispersion term, so can put a state that dispersion binds, as it does a large adsorbed molecule, far too high.", "search": "Paths were searched with the potential PET-MAD (PET-MAD-S 1.6, learned from r²SCAN without spin), with D3(BJ) added. From 1 choice of reacting atoms it relaxed 112 poses with the bonds half made, tried to climb from 17 of them to saddles, and drove the bonds from 26 other starts, and found 11 paths, repeats included. One of the lowest paths was then tried in DFT. Each saddle has a negative curvature in DFT, and was followed down on both sides. A lower path, or another reaction altogether, may exist. Any barrier between the gas and the path's start wasn't searched for in DFT.", "zero_point_terms": "They are harmonic, from the vibrations of 8 atoms at and around the reacting bonds, with all the others held. Each is for r²SCAN+rVV10's own states, and needn't suit a method whose value is between others.", "warnings": "The optimiser's points go through the program's interface for dynamics, which can warn of a trajectory's energy whenever the search jumps to an unrelated structure. A real change of electronic state at a given structure shows against its single point, and is then listed as a doubt."}, "known_errors": ["This sort of step hasn't been checked against measurements. Where 17 of our saddles' energies from the gas were set against experiments, mostly for small molecules on silicon and metals, r²SCAN+rVV10 was off by 0.38 eV on average (70% of their mean size), and too low in 16. On the same structures the error was 0.30 eV (55%) in rev-vdW-DF2, 0.28 eV (51%) in RPBE.", "In 94 random steps of this kind, a second search with two to four times the tries found a path more than 0.1 eV lower, or one with no barrier, in 6, where barriers averaged 1.0 eV. Six slower ones hadn't ended, and neither search can find a mechanism that wasn't among its routes.", "On our structures, mostly of non-metals, VASP's single points repeated 133 of r²SCAN+rVV10's barriers to 0.008 eV on average (1% of their mean size), and 159 reaction energies to 0.012 eV (1%). A finer k-mesh moved such values by under 0.01 eV on average (under 1%), and by 0.17 eV at most.", "Energies are electronic ones, extrapolated to no smearing, with no zero-point, thermal or entropy terms and no spin–orbit coupling. They hold for this slab and coverage, and the slab's size wasn't varied for this case."], "doubts": ["Some of these results are doubtful; see the notes after them."], "reacting_bonds": {"site_and_mechanism": "the Si atom enters the Ga–H bond", "bonds_to_form": ["Si127–Ga6", "Si127–H125"], "bonds_to_break": ["Ga6–H125"]}, "outcome": "One saddle was found on the path.", "values": [{"quantity": "barrier", "definition": "The energy of the saddle less that of the path's start.", "eV": {"r²SCAN+rVV10": 0.43, "HSE06-D3(BJ)": 0.46, "rev-vdW-DF2": 0.48, "RPBE": 0.49, "ωB97M-V": 0.46}, "agreement": "The slab's 4 methods with dispersion span 0.05 eV, or 12% of r²SCAN+rVV10's value.", "zero_point_term_to_add_eV": {"r²SCAN+rVV10": -0.01}}, {"quantity": "saddle's energy from the gas", "definition": "The energy of the saddle less that of the reactants apart. It's negative where the saddle lies below the gas's level.", "eV": {"r²SCAN+rVV10": -1.45, "HSE06-D3(BJ)": -1.52, "rev-vdW-DF2": -1.26, "RPBE": -0.75, "ωB97M-V": -1.15}, "agreement": "The slab's 4 methods with dispersion agree on the sign, and span 0.37 eV, or 26% of r²SCAN+rVV10's value. RPBE, without dispersion, has the same sign as r²SCAN+rVV10.", "zero_point_term_to_add_eV": {"r²SCAN+rVV10": 0.1}}, {"quantity": "reverse barrier", "definition": "The energy of the saddle less that of the path's end.", "eV": {"r²SCAN+rVV10": 1.53, "HSE06-D3(BJ)": 1.52, "rev-vdW-DF2": 1.46, "RPBE": 1.51, "ωB97M-V": 1.56}, "agreement": "The slab's 4 methods with dispersion span 0.10 eV, or 7% of r²SCAN+rVV10's value.", "zero_point_term_to_add_eV": {"r²SCAN+rVV10": -0.06}}, {"quantity": "adsorption energy", "definition": "The energy of the path's start less that of the reactants apart. It's negative where the gas binds, before it reacts. Only places near the reacting sites were searched.", "eV": {"r²SCAN+rVV10": -1.88, "HSE06-D3(BJ)": -1.98, "rev-vdW-DF2": -1.74, "RPBE": -1.23, "ωB97M-V": -1.61}, "agreement": "The slab's 4 methods with dispersion agree on the sign, and span 0.37 eV, or 20% of r²SCAN+rVV10's value. RPBE, without dispersion, has the same sign as r²SCAN+rVV10.", "zero_point_term_to_add_eV": {"r²SCAN+rVV10": 0.11}}, {"quantity": "reaction energy", "definition": "The energy of the path's end less that of the reactants apart. It's negative where the step releases energy. The product is the minimum in which this path ends, and may not be the lowest.", "eV": {"r²SCAN+rVV10": -2.98, "HSE06-D3(BJ)": -3.05, "rev-vdW-DF2": -2.72, "RPBE": -2.26, "ωB97M-V": -2.72}, "agreement": "The slab's 4 methods with dispersion agree on the sign, and span 0.33 eV, or 11% of r²SCAN+rVV10's value. RPBE, without dispersion, has the same sign as r²SCAN+rVV10.", "zero_point_term_to_add_eV": {"r²SCAN+rVV10": 0.16}}], "rate_constants": {"about": "log₁₀ of rates in s⁻¹ over one saddle at one site, by harmonic transition-state theory. Each takes its method's energies, and r²SCAN+rVV10's quantum vibrations of the atoms that the zero-point terms cover, with those under 50 cm⁻¹ raised to that. The spread is that of the methods with dispersion. It isn't the whole error, since tunnelling, other paths, anharmonic motion and the other atoms' entropy are left out. None is given where a barrier is too low for the theory, or from a molecule that the method binds by under 3kT. They haven't been checked against measurements, and aren't rates of growth or etching.", "tables": [{"of": "From the path's start over the saddle. The molecule can desorb instead, so this doesn't rank gases by how readily they react.", "rates": [{"celsius": 700, "log10_per_second": {"r²SCAN+rVV10": 10.6, "HSE06-D3(BJ)": 10.4, "rev-vdW-DF2": 10.3, "RPBE": 10.3, "ωB97M-V": 10.4}, "spread_in_decades": 0.3}, {"celsius": 900, "log10_per_second": {"r²SCAN+rVV10": 11.0, "HSE06-D3(BJ)": 10.9, "rev-vdW-DF2": 10.8, "RPBE": 10.7, "ωB97M-V": 10.9}, "spread_in_decades": 0.2}, {"celsius": 1100, "log10_per_second": {"r²SCAN+rVV10": 11.3, "HSE06-D3(BJ)": 11.2, "rev-vdW-DF2": 11.1, "RPBE": 11.0, "ωB97M-V": 11.1}, "spread_in_decades": 0.2}]}, {"of": "Backwards from the path's end over the saddle.", "rates": [{"celsius": 700, "log10_per_second": {"r²SCAN+rVV10": 5.3, "HSE06-D3(BJ)": 5.3, "rev-vdW-DF2": 5.7, "RPBE": 5.4, "ωB97M-V": 5.1}, "spread_in_decades": 0.6}, {"celsius": 900, "log10_per_second": {"r²SCAN+rVV10": 6.6, "HSE06-D3(BJ)": 6.7, "rev-vdW-DF2": 6.9, "RPBE": 6.7, "ωB97M-V": 6.5}, "spread_in_decades": 0.4}, {"celsius": 1100, "log10_per_second": {"r²SCAN+rVV10": 7.6, "HSE06-D3(BJ)": 7.6, "rev-vdW-DF2": 7.8, "RPBE": 7.6, "ωB97M-V": 7.4}, "spread_in_decades": 0.4}]}]}, "states": {"about": "All of these are r²SCAN+rVV10's, unless a key names another method. An atom's number is its place in the cell, and a bonded neighbour is any atom within about 1.3 times the sum of the covalent radii, which at a saddle can be a mere contact. Energies count from the surface before the step, with any arriving gas far away. An imaginary wavenumber is from DFT's curvature along a direction that the optimiser's model gave, so its size is a lower limit. Stiff vibrations are the harmonic ones above 1300 cm⁻¹, of the atoms around the reacting bonds alone. A slab's gap and edges are those of the whole thin slab at its k-points, surface states and underside included, so they aren't the material's own. Those points omit Γ, so they can overstate even the slab's gap, and serve only to compare states. Where a molecule has no bound empty level, its LUMO is a state of its box. The dipole is the whole cell's, and is positive where its positive end is on top.", "in_order": [{"state": "the surface before the step", "is": "a minimum", "lengths_Å": {"Ga6–H125": 1.55}, "stiff_vibrations_per_cm": [1991], "bonded_neighbours_Å": {"Ga6": "H125 1.55, N17 1.96, N16 1.98, N20 1.99", "H125": "Ga6 1.55"}, "bader_charges_e": {"Ga6": 1.49, "H125": -0.37}, "gap_eV": {"r²SCAN+rVV10": 3.24, "HSE06-D3(BJ)": 4.14}, "band_edges_from_the_vacuum_eV": {"r²SCAN+rVV10": {"highest_filled": -7.14, "lowest_empty": -3.9}, "HSE06-D3(BJ)": {"highest_filled": -7.67, "lowest_empty": -3.53}}, "dipole_e_Å": 0.63}, {"state": "the arriving gas", "is": "a molecule of SiH₂", "stiff_vibrations_per_cm": [2038, 2045], "bonded_neighbours_Å": {"Si127": "H128 1.52, H129 1.52"}, "bader_charges_e": {"Si127": 1.38}, "homo_lumo_gap_eV": {"r²SCAN+rVV10": 2.58, "HSE06-D3(BJ)": 3.01}}, {"state": "the path's start", "is": "a minimum", "energy_eV": -1.88, "lengths_Å": {"Si127–Ga6": 3.24, "Si127–H125": 1.67, "Ga6–H125": 1.75}, "stiff_vibrations_per_cm": [1592, 1645, 2105], "bonded_neighbours_Å": {"Ga6": "H125 1.75, N17 1.92, N20 1.92, N16 1.94", "H125": "Si127 1.67, Ga6 1.75", "Si127": "H129 1.51, H128 1.65, H125 1.67"}, "bader_charges_e": {"Ga6": 1.57, "H125": -0.58, "Si127": 1.44, "sum over the atoms from the gas": 0.16}, "gap_eV": {"r²SCAN+rVV10": 2.41, "HSE06-D3(BJ)": 3.16}, "dipole_e_Å": 0.74, "other_bonds_since_the_reactants": "Ga10–H128 formed"}, {"state": "the saddle", "is": "a saddle", "energy_eV": -1.45, "lengths_Å": {"Si127–Ga6": 2.67, "Si127–H125": 1.57, "Ga6–H125": 1.91}, "angles_deg": {"H125–Ga6–Si127": 36, "Ga6–H125–Si127": 100}, "imaginary_wavenumber_per_cm": 290, "stiff_vibrations_per_cm": [1541, 1873, 2105], "bonded_neighbours_Å": {"Ga6": "H125 1.91, N20 1.93, N17 1.93, N16 1.95, Si127 2.67", "H125": "Si127 1.57, Ga6 1.91", "Si127": "H129 1.51, H125 1.57, H128 1.63, Ga6 2.67"}, "bader_charges_e": {"Ga6": 1.56, "H125": -0.66, "Si127": 1.44, "sum over the atoms from the gas": 0.23}, "gap_eV": {"r²SCAN+rVV10": 2.41, "HSE06-D3(BJ)": 3.13}, "dipole_e_Å": 0.76, "other_bonds_since_the_reactants": "Ga10–H128 formed"}, {"state": "the path's end", "is": "a minimum", "energy_eV": -2.98, "lengths_Å": {"Si127–Ga6": 2.42, "Si127–H125": 1.48, "Ga6–H125": 3.44}, "stiff_vibrations_per_cm": [1736, 2235, 2249], "bonded_neighbours_Å": {"Ga6": "N17 1.96, N16 1.98, N20 1.99, Si127 2.42", "H125": "Si127 1.48", "Si127": "H129 1.48, H125 1.48, H128 1.57, Ga6 2.42"}, "bader_charges_e": {"Ga6": 1.27, "H125": -0.67, "Si127": 1.88, "sum over the atoms from the gas": 0.55}, "gap_eV": {"r²SCAN+rVV10": 3.21, "HSE06-D3(BJ)": 4.09}, "dipole_e_Å": 0.81}]}, "structures": {"about": "Positions in Å of the reacting groups and the atoms that hold them, with the vacuum along +z. The slab is periodic in its plane, so two bonded atoms may be printed a cell apart. The minima and saddles are r²SCAN+rVV10's.", "the path's start": "Ga6 3.66 3.24 16.34; Ga10 3.67 6.32 16.33; N16 4.58 1.62 15.80; N17 1.83 3.19 15.78; N20 4.63 4.77 15.70; H125 3.86 3.56 18.05; Si127 3.91 4.78 19.19; H128 3.88 5.97 18.04; H129 2.40 4.80 19.24", "the saddle": "Ga6 3.64 3.25 16.37; Ga10 3.68 6.31 16.33; N16 4.58 1.62 15.83; N17 1.81 3.19 15.75; N20 4.65 4.76 15.73; H125 2.73 4.02 17.85; Si127 3.97 4.36 18.77; H128 3.91 5.84 18.09; H129 2.87 4.61 19.77", "the path's end": "Ga6 3.64 3.22 16.51; Ga10 3.67 6.31 16.20; N16 4.58 1.62 15.81; N17 1.83 3.18 15.76; N20 4.62 4.75 15.71; H125 2.44 4.04 19.63; Si127 3.61 4.18 18.73; H128 3.55 5.65 18.21; H129 4.84 4.15 19.56"}, "notes_on_the_results": {"doubts": ["The single point of the arriving gas has a force of 0.24 eV/Å, where the run that made its structure had 0.00."]}, "run_times": ["relaxations with the learned potential PET-MAD and D3(BJ) (126 atoms): 36 s on 8 vCPUs (AMD EPYC).", "search for the step's paths with the learned potential PET-MAD and D3(BJ) (129 atoms): 2,643 s on 16 vCPUs (Intel Xeon).", "r²SCAN+rVV10 relaxation in our DFT code, with the learned potential PET-MAD choosing the steps, 3 runs (126 to 129 atoms): 61 to 192 s each on 16 vCPUs (AMD EPYC, AMD EPYC 9755, Intel Xeon 6975P-C).", "r²SCAN+rVV10 single point in our DFT code, with a search for lower electronic states, 6 runs (126 to 129 atoms): 111 to 307 s each on 16 vCPUs (AMD EPYC, Intel Xeon).", "r²SCAN+rVV10 relaxation of a molecule in our DFT code, with the learned potential PET-MAD choosing the steps (3 atoms): 29 s on 8 vCPUs (AMD EPYC 9755).", "r²SCAN+rVV10 single point of a molecule in our DFT code, with a search for lower electronic states (3 atoms): 154 s on 8 vCPUs (AMD EPYC 9755).", "r²SCAN+rVV10 search for saddles and their ends in our DFT code, with the learned potential PET-MAD choosing the steps (129 atoms): 971 s on 16 vCPUs (Intel Xeon 6975P-C).", "rev-vdW-DF2 single point of a molecule in our DFT code, with a search for lower electronic states (3 atoms): 27 s on 8 vCPUs (Intel Xeon).", "RPBE single point of a molecule in our DFT code, with a search for lower electronic states (3 atoms): 15 s on 8 vCPUs (Intel Xeon).", "HSE06-D3(BJ) single point of a molecule in our DFT code, with a search for lower electronic states (3 atoms): 26 s on 8 vCPUs (Intel Xeon).", "ωB97M-V single point of a molecule in our DFT code, with a search for lower electronic states (3 atoms): 67 s on 8 vCPUs (Intel Xeon).", "rev-vdW-DF2 single point in our DFT code, with a search for lower electronic states (126 atoms): 79 s on 16 vCPUs (AMD EPYC).", "RPBE single point in our DFT code, with a search for lower electronic states (126 atoms): 74 s on 16 vCPUs (AMD EPYC).", "HSE06-D3(BJ) single point in our DFT code, with a search for lower electronic states (126 atoms): 25 s on one H200.", "ωB97M-V single point in our DFT code, with a search for lower electronic states (126 atoms): 67 s on one H200.", "rev-vdW-DF2 single points on 3 structures in our DFT code, with a search for lower electronic states (129 atoms): 567 s on 16 vCPUs (AMD EPYC).", "RPBE single points on 3 structures in our DFT code, with a search for lower electronic states (129 atoms): 663 s on 16 vCPUs (Intel Xeon).", "HSE06-D3(BJ) single points on 3 structures in our DFT code, with a search for lower electronic states (129 atoms): 5,158 s on 16 vCPUs (Intel Xeon).", "a run of our DFT code that needed more memory (129 atoms): 1,652 s on 16 vCPUs (Intel Xeon).", "ωB97M-V single points on 3 structures in our DFT code, with a search for lower electronic states (129 atoms): 5,473 s on 32 vCPUs (AMD EPYC).", "r²SCAN+rVV10 force constants by finite differences in our DFT code, 4 runs (126 to 129 atoms): 372 to 2,012 s each on 16 vCPUs (AMD EPYC, Intel Xeon).", "r²SCAN+rVV10 force constants by finite differences in our DFT code (3 atoms): 63 s on 8 vCPUs (Intel Xeon)."]}